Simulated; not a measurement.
{"formula": "LaAu", "space_group": "Pnma", "property": "relaxed structure and ground state", "method": {"name": "MS2", "program": "VASP 6.6.1", "in_general": "The crystal is relaxed with density functional theory in VASP, a plane-wave PAW code, using MS2, a meta-GGA functional, with spin. DFT starts from a learned potential's guess (PET-MAD or PET-OMat) where that lies near the starting structure, and from the starting structure too where the guess goes far. A few collinear magnetic orders are tried wherever a moment survives, and the relaxation keeps the starting symmetry unless such an order lowers it. All this is at 0 K, for perfectly ordered crystals, without zero-point energy, spin–orbit coupling, a Hubbard U or long-range dispersion forces. VASP gives the energies, forces and stresses, and our own optimiser moves the atoms and the cell, with the stress corrected for the finite cutoff. In our tests, runs on one structure settled in states up to 0.17 eV per atom apart, and volumes were up to 8% too small."}, "values": {"volume_Å3_per_atom": 26.76, "density_g_per_cm3": 10.42, "formation_energy_eV_per_atom": -0.789, "band_gap_eV": 0.0, "magnetic_order": "none"}, "structure": {"cell": {"a": 7.587, "b": 4.814, "c": 5.861}, "sites": [["La", "4c", 0.1855, 0.25, 0.1389], ["Au", "4c", 0.0393, 0.25, 0.6429]], "relaxed_in": "MS2", "starting_structure": "a calculated one from the Materials Project", "before_relaxation": {"space_group": "Pnma", "cell": {"a": 7.651, "b": 4.894, "c": 5.885}, "sites": [["La", "4c", 0.1878, 0.25, 0.147], ["Au", "4c", 0.0399, 0.25, 0.6513]]}}, "notes_on_the_results": {"notes": ["Relaxed LaAu: space group Pnma, 8 atoms in the primitive cell, 26.76 Å³ per atom, 10.42 g/cm³", "Neighbours: La has 7 Au at 3.11 to 3.22 Å and 8 La (4 at 3.92, 2 at 4.01 and 2 at 4.05 Å). Au has 2 Au at 2.99 Å and 7 La at 3.11 to 3.22 Å.", "Formation energy: −0.789 eV per atom, from double hcp La (space group P6_3/mmc) and fcc Au (space group Fm-3m).", "Magnetism: no moments. No lower state came from starting with parallel spins.", "Band gap (MS2): none, so it is a metal. The density of states at the Fermi level, averaged over about 0.1 eV, is 0.59 per eV per atom."]}, "run_times": {"this_calculation": ["VASP, MS2 single point, 3 runs (8 atoms, light settings): from 4.7 min (120 k-points) to 18 min (120 k-points, spin-polarised) on 4 vCPUs, summing to 29 min.", "VASP, MS2 single point (8 atoms, 240 k-points): 4.8 min on 16 vCPUs (AMD EPYC).", "The learned potential PET-OMat, finite-difference Hessian to precondition DFT's relaxation (8 atoms): 11 s on 4 vCPUs (AMD EPYC).", "VASP, MS2 relaxation (8 atoms, 90 k-points, 4 steps): 7.6 min on 16 vCPUs (AMD EPYC).", "VASP, MS2 single point with band energies (8 atoms, 224 k-points, bands at 116 k-points): 20 min on 16 vCPUs (Intel Xeon).", "Together these used 11 vCPU-hours."]}}